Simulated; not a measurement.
{"film": "amorphous In–Ga–Zn oxide (In:Ga:Zn = 4:1:1)", "defect": "one H in an oxygen vacancy", "method": "Plane-wave PAW DFT in VASP 6.6.1, with the potentials In_d, Ga_d_GW, Zn, O and H, at 450 eV, in a periodic amorphous cell of about 72 metal atoms, made self-consistent at the one k-point (¼, ¼, ¼). Each run begins with a rough one in PBEsol, which in a charged cell gives a BRMIX warning, as it starts from neutral atoms. Every run is a single point at a structure that r²SCAN relaxed in our DFT code, in a cell that a learned potential had quenched. A defect's structure is a minimum from a search about one site. It needn't be the lowest there, nor its charge the stable one. The cell has one defect for about 100 O, and a uniform background cancels any charge. Its O are matched to the perfect film's by the least movement, which also names any vacant site, and a distance from the defect is from the nearest of that site and its H. r²SCAN and LAK are meta-GGAs, and HSE06 is a screened hybrid. A shift is a core electron's binding energy, as XPS sees it, less its element's mean in the perfect cell. An initial-state shift has no hole, and is that of the depth of r²SCAN's 1s level, for the metals too. A shift with the hole comes from the cost in total energy of taking an electron from one atom's O 1s, In 3d, Ga 2p or Zn 2p shell and out of the cell, while the valence electrons relax, without spin, and the atoms and the other core electrons are held. That cost less the 1s level's depth is set against its mean over eight O, or two atoms of that metal, drawn at random from the perfect cell, and the difference is added to the initial-state shift. A defect's cell is aligned with the perfect one on the levels of the half of the atoms that lie furthest from the defect. The atoms described are any hydroxyl's O, the nearest metal to any H on metal and, where electrons are trapped, the nearby metal or pair of metals whose spheres gain most s electrons in r²SCAN. Beside an H, those must also match the metals that hold the electrons in our DFT code. If that leaves no O or no metal, the most changed one is added, which is that within 4 Å whose 1s level the defect moves most, up or down. In, Ga and Zn count as bonded to O within 2.65, 2.35 and 2.5 Å, and to H within 2.45, 2.2 and 2.25, and H to O within 1.3.", "film's_making": "The film is modelled by 7 cubic, periodic and stoichiometric cells of 174 atoms, with no surface and no hydrogen of their own. A learned potential cooled each from a melt, at 10 K/ps from 1,900 to 700 K, at no pressure. 1 more of this film's cells was dropped for beginning to crystallise. r²SCAN relaxed the cells to zero pressure, though a cube keeps a shear stress of about 1 GPa, and aged them: it put a vacancy (neutral, and +2) or a proton at each O, or a hydride beside each metal atom, relaxed, undid that and relaxed again, and kept any form that was over 0.04 eV lower with no O–O or metal–metal bond. A wider search can still find lower ones. A sputtered or ALD film isn't made so, and its structure may differ.", "known_errors": "An initial-state shift can have the wrong sign beside a defect: in our first 450 or so defects, r²SCAN's hole added 0.4 to 1.0 eV at a hydroxyl, and took 0.3 to 1.0 eV from a metal with trapped electrons, 0.2 ± 0.1 from a hydride's metal and 0.1 ± 0.2 from an O beside a vacancy. Beside a charged defect that was alone, with no free carriers, the shifts would be roughly 0.2 eV higher for each positive charge and lower for each negative one, which can be 100% of them, and that isn't added. The few drawn atoms leave the zero of the shifts with a hole unsure by about 0.04 eV, or 8% of a shift of 0.5 eV. In five defects' cells, a cutoff of 600 eV or four k-points moved r²SCAN's shifts by at most 0.01 eV, or 2% of their mean size. Between gases, such shifts were within about 5% of those of PySCF with all electrons, though each metal had only two or three gases. No larger cell was tried, and no second code has repeated a film.", "lab_check": "Against hydroxyls' measured O 1s shifts in eight crystalline hydroxides and oxyhydroxides, r²SCAN's were 14% (0.16 eV) off on average, mostly too small, which passes our bar of 25%. LAK's and HSE06's were 12% off. In amorphous InGaZnO₄, ZnGa₂O₄ and ZnAl₂O₄, seven separations of O 1s from a metal's line, less the same in that metal's own oxide, were 92% (0.23 eV) off in r²SCAN, which misses that bar, though the sources themselves scatter by 0.1 to 0.3 eV. The shifts of metal–metal bonds in GaSe and InSe had the right sign and were 33% too small, but are too few for a test. No shift at a vacancy or a hydride was checked.", "series": "XPS shifts: single H atoms in oxygen vacancies in amorphous In–Ga–Zn oxide (In:Ga:Zn = 4:1:1)", "cell": {"name": "cell 1, site 134", "atoms_with_no_defect": "In48 Ga12 Zn12 O102", "side_Å": 13.16, "film's_density_g/cm³": 6.37}, "charge": "+1", "hydrogen_is": "H on metal", "metals_about_the_vacant_site_in_the_perfect_film": "In2Ga2", "atoms_within_4_Å_of_the_defect_or_described_below,_by_their_numbers_in_this_cell,_xyz_in_Å": "the vacant site: 0.10 0.03 -0.20; H 173: 0.00 0.00 0.00; Ga 53: -1.11 -1.19 0.45; Ga 54: 1.24 1.14 0.95; In 4: -1.12 1.44 -1.58; In 18: 1.68 -0.83 -1.84; O 146: 2.37 0.85 -0.64; O 120: 0.21 0.28 -2.75; O 132: -0.09 1.27 2.31; O 166: -2.21 -0.49 -1.37; O 90: 2.18 -0.26 1.74; O 128: -0.24 -2.01 1.96; O 143: -2.47 -0.33 1.37; O 123: -0.77 -2.73 -0.52; O 118: -1.68 2.46 0.31; Ga 58: -1.99 1.49 2.03; O 131: 2.19 -2.50 -0.59; O 75: 1.31 3.02 0.72; O 137: 0.09 3.15 -1.53; Zn 71: 3.31 -1.50 0.57; In 2: 0.96 -1.07 3.45; In 11: 0.76 -3.63 0.66; Ga 56: -0.35 3.91 0.27; In 6: 2.15 3.15 -1.52", "atoms": [{"line": "O 1s of atom 120", "is": "the most changed O within 4 Å", "neighbours_(and_how_many_O_each_metal_has)": "In at 2.06 Å (5 O), In at 2.11 Å (5 O), In at 2.12 Å (5 O)", "from_the_defect_Å": 2.57, "in_the_perfect_film": "In at 2.06 Å (5 O), In at 2.07 Å (6 O), In at 2.13 Å (6 O)", "moved_from_there_Å": 0.15, "initial-state_shift_in_r²SCAN_eV": 0.25, "of_which_the_change_from_the_perfect_film_eV": 0.48, "shift_with_the_hole_eV": {"r²SCAN": 0.1, "LAK": 0.13, "HSE06": 0.13}}, {"line": "Ga 2p of atom 53", "is": "the nearest metal to an H on metal", "neighbours": "O at 1.85, 1.86, 1.93 and 2.24 Å; H at 1.69 Å; nearest metal In at 3.08 Å", "from_the_defect_Å": 1.69, "in_the_perfect_film": "O at 1.85, 1.86, 1.86, 1.93 and 2.30 Å; nearest metal In at 3.06 Å", "moved_from_there_Å": 0.02, "initial-state_shift_in_r²SCAN_eV": 0.73, "of_which_the_change_from_the_perfect_film_eV": 0.48, "shift_with_the_hole_eV": {"r²SCAN": 0.53, "LAK": 0.54, "HSE06": 0.55}}], "other_atoms_within_4_Å": {"columns": "the atom (and its neighbours), its distance from the defect in Å, its initial-state shift in r²SCAN, and the change in that from the perfect film, in eV", "rows": ["Ga 54 (4 O and 1 H, was 5 O) 1.93 0.61 0.63", "In 4 (5 O and 1 H, was 6 O) 2.32 0.09 0.43", "In 18 (5 O, was 6 O) 2.43 0.60 0.30", "O 146 (In3Ga) 2.45 0.35 0.48", "O 132 (Ga2Zn) 2.64 0.05 0.25", "O 166 (In3Ga) 2.64 0.67 0.34", "O 90 (In2GaZn) 2.80 0.30 0.13", "O 128 (In3Ga) 2.82 0.39 0.09", "O 143 (In2Ga2) 2.84 0.78 0.08", "O 123 (In2Ga) 2.88 0.43 0.17", "O 118 (In2Ga2) 3.00 0.62 0.22", "Ga 58 (5 O) 3.21 0.21 0.07", "O 131 (In3Zn) 3.30 0.84 0.17", "O 75 (In2Ga2) 3.36 0.20 0.13", "O 137 (In2Ga) 3.39 -0.69 0.22", "Zn 71 (4 O) 3.64 0.52 0.12", "In 2 (5 O) 3.73 0.01 0.04", "In 11 (6 O) 3.77 -0.02 0.07", "Ga 56 (5 O) 3.94 -0.10 0.09", "In 6 (6 O) 3.96 -0.20 0.14"]}, "initial-state_shifts_in_r²SCAN_of_the_cell's_101_O": {"mean_change_from_the_perfect_film_of_the_12_within_4_Å_eV": 0.23, "greatest_eV": {"here": 0.94, "at_the_same_sites_in_the_perfect_film": 0.9}, "number_over_+0.8_eV": {"here": 2, "at_the_same_sites_in_the_perfect_film": 1}}, "rough_addition_to_the_shifts_beside_the_defect_if_it_were_alone,_with_no_background_or_free_carriers,_as_a_point_charge_in_the_film's_calculated_static_permittivity_eV": 0.18, "mean_seconds_for_one_hole_on_16_vCPUs,_with_the_last_two_starting_from_r²SCAN's_orbitals": {"the start in PBEsol": 296, "r²SCAN": 522, "LAK": 666, "HSE06": 3339}, "run_times": ["r²SCAN ground state, with core levels and field gradients, in VASP, 2 runs (174 atoms): 475 to 799 s each on 16 vCPUs (AMD EPYC, Intel Xeon).", "single points with a core hole in r²SCAN, then LAK, then HSE06, in VASP, 2 runs (174 atoms): 4,806 to 4,844 s each on 16 vCPUs (AMD EPYC).", "LAK ground state, with core levels and field gradients, in VASP (174 atoms): 634 s on 16 vCPUs (Intel Xeon).", "HSE06 ground state, with core levels and field gradients, in VASP (174 atoms): 2,566 s on 16 vCPUs (Intel Xeon)."]}